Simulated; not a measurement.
{"formula": "Pr3Co4Sn13", "space_group": "Pm-3n", "property": "electric field gradients and quadrupole couplings", "method": {"name": "r²SCAN", "program": "our DFT code", "known_error": "In our tests on 74 crystals, 83 quadrupole couplings of various elements lay typically 10% from the measured ones, and within 25% four times in five, though small ones can be far off."}, "notes": ["The gradients are for atoms at rest. Vzz is the tensor's principal value of largest size. A coupling is the size of eQVzz/h, for the isotope's tabulated quadrupole moment Q (Stone, IAEA, INDC(NDS)-0833, 2021). A site's number counts its element's sites in the structure's order.", "Spin–orbit coupling is left out, which can move the gradients at and beside Sn. In our tests it moved some heavy elements' by next to nothing, and Bi's in Bi₂Se₃ by over half.", "In our tests on five metals of lanthanides with 4f in the core, each relaxed in both codes, our DFT code's and VASP's gradients at atoms other than the lanthanide and Pt differed by up to a quarter, and small ones and their asymmetries by more.", "Any hyperfine field from the 4f moments of Pr is left out.", "The remaining notes are on the crystal's structure and ground state.", "Pr is calculated as trivalent, with its 4f electrons held in the core, so their moment and levels are left out. Its PAW file is pslibrary's, regenerated with an added f projector that was set by agreement with VASP.", "r²SCAN puts the magnetic metals Cr, Fe and Co too low in energy beside many of their compounds, so one that has been made can seem unstable, most of all where that element is among its competing phases. r²SCAN puts grey tin, the reference for Sn, about 0.1 eV per atom too far below white tin, the metal (against the real difference in Mehl et al., arXiv:2010.07168). So a metal's formation energy can be about 0.1 eV too high for each Sn atom, as our fit to measured intermetallics also finds, with a wide scatter. That changes its energy above the hull only where elemental Sn is a competing phase.", "The ground state's values with spin–orbit coupling are our DFT code's without it, plus the changes that VASP finds in r²SCAN, since our DFT code can't add it with our PAW files that hold 4f electrons in the core."], "caution": "Some of these results are doubtful; see the notes after them.", "values": {"sites": {"Pr": {"Vzz_1e21_V_per_m2": null}, "Co": {"Vzz_1e21_V_per_m2": 1.8, "asymmetry": 0.0, "Vzz_axis": "along ⟨111⟩", "isotope": "59Co", "quadrupole_coupling_size_MHz": 18.3, "highest_NQR_line_MHz": 3.92}, "Sn1": {"Vzz_1e21_V_per_m2": 0.0}, "Sn2": {"Vzz_1e21_V_per_m2": 20.9, "asymmetry": 0.56}}}, "structure": {"cell": {"a": 9.602}, "sites": [["Pr", "6c", 0.25, 0, 0.5], ["Co", "8e", 0.25, 0.25, 0.25], ["Sn", "2a", 0, 0, 0], ["Sn", "24k", 0, 0.1579, 0.3015]], "relaxed_in": "r²SCAN", "starting_structure": "a calculated one from the Materials Project"}, "ground_state": {"method": "r²SCAN", "program": "our DFT code", "energy_above_hull_meV_per_atom": 35, "magnetic_order_without_4f_moments": "none"}, "notes_on_the_results": {"notes": ["In 10²¹ V/m², Vzz comes out as +8.97 (asymmetry 0.00) at Pr. That isn't given as a value, since the 4f electrons are frozen as a round shell, which leaves out their own gradient.", "Among the atoms of Co, Vzz lies along 4 different directions.", "By Löwdin's projections, Co's d orbitals hold 8.07 electrons, and dxy + dx²−y² − (dxz + dyz)/2 − dz² is +0.07, with z along the axis of Vzz. These counts move charge from anions to cations, so they compare only between sites with like neighbours, and to about 0.03 electron. A positive imbalance makes Vzz more positive, but uneven p orbitals, which aren't counted, often outweigh it.", "At Sn2, a coarser mesh of k-points may change the gradient by up to a quarter, or by 0.04 × 10²¹ V/m² where it is small."]}, "run_times": {"this_property": ["Our DFT code, r²SCAN single point with electric field gradients, 2 runs (40 atoms): 24 s (54 k-points) and 45 s (128 k-points) on 16 vCPUs (Intel Xeon).", "Our DFT code, r²SCAN single point (40 atoms, 5×5×5 k-mesh): 41 s on 16 vCPUs (Intel Xeon).", "Together these used 29 vCPU-minutes."]}}